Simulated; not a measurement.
{"formula": "HgFe2Cl8", "space_group": "C2/m", "property": "magnetic ground state among collinear orders", "method": {"name": "r²SCAN+U+rVV10 (U = 2.5 eV on Fe)", "program": "dft", "known_error": "On oxides and halides with a U in our tests, it told rightly whether a magnet has a net moment or is an antiferromagnet in 158 of 184, missed measured ordered moments by 0.3 μB on average, and gave an order to 10 of 11 that really have none. Its competing phases and elements may have used any of our builds. Put on one zero, their energies agreed within 0.13 meV per atom in nine of ten, but about one magnetic run in fifty ended in another state."}, "notes": ["The moments are spins alone, and a site's is that within a sphere whose radius is about 0.4 of its atom's shortest bond.", "A label such as Cl1 counts that element's sites, in the structure's order.", "The values with spin–orbit coupling rest on a further run, with no atom moved and the spins started along c. All the others leave it out.", "In our tests on five chlorides and bromides, the gap in r²SCAN with a U was up to 1.5 eV too narrow."], "caution": "Some of these results are doubtful; see the notes after them.", "structure": {"cell": {"a": 12.952, "b": 7.408, "c": 6.156, "beta": 95.43}, "sites": [["Hg", "2a", 0, 0, 0], ["Fe", "4i", 0.181, 0, 0.6303], ["Cl", "4i", 0.1769, 0, 0.2674], ["Cl", "4i", 0.3417, 0, 0.7554], ["Cl", "8j", 0.0918, 0.2348, 0.7483]], "relaxed_in": "r²SCAN+U+rVV10 (U = 2.5 eV on Fe)", "starting_structure": "a calculated one from the Alexandria database"}, "values": {"magnetic_order": "antiferromagnetic", "kind_of_order_is_decided_in_this_method": true, "net_moment_μB_per_formula_unit": 0.0, "site_moments_μB": {"Fe": [3.86, -3.86], "Cl1": [0.12, -0.12], "Cl2": [0.19, -0.19], "Cl3": [0.12, -0.12]}, "with_spin_orbit": {"sizes_of_spin_moments_μB": {"Fe": 3.85, "Cl": 0.14}}, "without_it_on_the_same_k_points": {"sizes_of_spin_moments_μB": {"Fe": 3.86, "Cl": 0.14}}, "list_of_orders": [{"order": "the ground state's order (spins opposed in none of the Fe–Fe pairs at 4.47 Å, all at 4.81 Å, all at 6.05 Å and all at 6.15 Å)", "energy_meV_per_magnetic_atom": -8.7}, {"order": "spins opposed in all of the Fe–Fe pairs at 4.47 Å, all at 4.81 Å, all at 6.05 Å and none at 6.15 Å", "energy_meV_per_magnetic_atom": -7.7}, {"order": "spins opposed in all of the Fe–Fe pairs at 4.47 Å, none at 4.81 Å, all at 6.05 Å and none at 6.15 Å", "energy_meV_per_magnetic_atom": -7.7}, {"order": "spins opposed in half of the Fe–Fe pairs at 4.47 Å, all at 4.81 Å, half at 6.05 Å and none at 6.15 Å", "energy_meV_per_magnetic_atom": -6.9}, {"order": "parallel spins", "energy_meV_per_magnetic_atom": 0}]}, "ground_state": {"method": "r²SCAN+U+rVV10", "program": "dft", "energy_above_hull_meV_per_atom": 71}, "notes_on_the_results": {"notes": ["By their coarse meshes of k-points, the list's energies can be several meV off.", "Spins are parallel out to 4.48 Å, and opposed in all of the Fe–Fe pairs at 4.81 Å and in all at 6.01 Å.", "This is the lowest state found from 18 collinear starts. The list's distances and energies, per Fe, are from rougher runs with fewer k-points, on the structure relaxed from parallel spins. With the two compared states relaxed and with the full k-points, this state lies 9.1 meV per Fe below parallel spins. The list leaves out further states, from −6.5 up."]}}